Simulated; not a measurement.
{"formula": "SrTe", "space_group": "Fm-3m", "property": "the elastic constants, and the bulk, shear and Young's moduli", "method": {"name": "small strains, starting from the crystal as relaxed in rev-vdW-DF2", "program": "VASP 6.6.1", "run_in": "rev-vdW-DF2", "as_run": ["VASP strained the relaxed crystal, in rev-vdW-DF2."], "in_general": "The cell is strained slightly along each independent direction, its atoms are relaxed, and the elastic constants are read from the stresses, in the ground state's own method and magnetic order. The moduli are Hill's means for a dense polycrystal at 0 K. They say how a perfect crystal gives at first, and nothing of when it yields or breaks. Our DFT code, VASP or ABINIT gives the forces and stresses, and our own scripts fit the constants to them. Outside our DFT code they also relax the atoms, and they correct VASP's stress for its cutoff."}, "notes": ["VASP strained the relaxed crystal, in rev-vdW-DF2."], "values": {"bulk_modulus_in_GPa": 35, "shear_modulus_in_GPa": 22, "Young's_modulus_in_GPa": 55}, "structure": {"cell": {"a": 6.656}, "sites": [["Sr", "4a", 0, 0, 0], ["Te", "4b", 0.5, 0.5, 0.5]], "relaxed_in": "rev-vdW-DF2", "starting_structure": "a calculated one from the Materials Project"}, "notes_on_the_results": {"notes": ["Elastic constants in GPa (atoms relaxed under strains of about 1%): C₁₁ = 86.1, C₁₂ = 9.4, C₄₄ = 15.0.", "A polycrystal, by Hill's mean: bulk modulus 35.0 GPa, shear modulus 22.1 GPa, Young's modulus 54.8 GPa, Poisson's ratio 0.24."]}, "run_times": {"this_calculation": ["The learned potential PET-OMat, finite-difference Hessian to precondition DFT's relaxation, 2 runs (2 atoms): 1 s each on 4 vCPUs (AMD EPYC).", "VASP, rev-vdW-DF2 relaxation in a fixed cell for the elastic constants, 2 runs (2 atoms, 6×6×6 k-mesh, 1 step): 18 to 30 s each on 16 vCPUs.", "Together these used 13 vCPU-minutes."]}}